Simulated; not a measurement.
{"formula": "SrCl2", "space_group": "Fm-3m", "property": "the thermal expansion, the Grüneisen parameter, and the volume and bulk modulus when warm", "method": {"name": "quasi-harmonic phonons, starting from the crystal as relaxed in r²SCAN+rVV10", "program": "The DFT code; the learned potential PET-OMAD; the learned potential PET-MAD; the learned potential PET-OMat", "settings": {"functional": "PBEsol", "axes": false}, "run_in": "PBEsol", "by_quantity": ["bulk modulus: PBEsol, Reuss's bound at 300 K, on the crystal relaxed again in that", "Grüneisen parameter, linear thermal expansion: PBEsol, quasi-harmonic to first order, at 300 K, on the crystal relaxed again in that", "heat capacity: PBEsol, quasi-harmonic to first order, at constant pressure, with the electrons' part, if any, at 300 K, on the crystal relaxed again in that"], "in_general": "Phonons at a few wavevectors are calculated with the crystal pulled and pushed, after relaxing it in the chosen functional. Grüneisen's relation gives the expansion, at the volume of 0 K. Further anharmonicity and magnetic disorder are left out. For 50 simple crystals at 300 K, PBEsol and r²SCAN were typically 5–10% off measurement, and one time in ten a quarter off (Adachi, 2009; Corruccini and Gniewek, 1961; others). The DFT code gives the forces and stresses. Our own scripts take the compliance and the phonons by finite differences, and sum over the modes. Learned potentials, on structures that they relaxed, usually guide the choice of wavevectors and swelling.", "caveats": ["Learned potentials only chose its wavevectors and screened its stability.", "Here the full approximation takes each frequency as a straight line in the strain. In our test on seven cubic crystals, a fifth to a third of its rise over the first-order value came from that simplification.", "This first-order formula was chosen here over the full quasi-harmonic one because it matched measured expansions better, and this crystal may have been among those compared."]}, "caution": "Some of these results are doubtful; see the notes after them.", "structure": {"cell": {"a": 6.95}, "sites": [["Sr", "4a", 0, 0, 0], ["Cl", "8c", 0.25, 0.25, 0.25]], "relaxed_in": "r²SCAN+rVV10", "starting_structure": "a measured one from the Crystallography Open Database"}, "values": {"mean_linear_thermal_expansion_at_300_K_by_PBEsol_in_10⁻⁶/K": 24.3, "mean_linear_thermal_expansion_from_300_to_1000_K_by_PBEsol_in_10⁻⁶/K": null, "mean_Grüneisen_parameter_at_300_K_by_PBEsol": 1.87, "thermal_pressure_coefficient_at_300_K_by_PBEsol_in_MPa/K": 2.7, "Reuss_bulk_modulus_at_300_K_by_PBEsol_in_GPa": "34.7 (and 38.1 at 0 K without vibrations)", "heat_capacity_at_constant_pressure_at_300_K_by_PBEsol_in_J/(K·mol_of_atoms)": 25.0, "volume_at_300_K_with_vibrations_by_PBEsol_in_Å³_per_atom": "28.13 (and 27.48 without them)", "mean_linear_thermal_expansion_at_300_K_in_the_full_quasi-harmonic_approximation_by_PBEsol_in_10⁻⁶/K": null, "share_of_the_positive_part_of_the_expansion_at_300_K_that_modes_with_a_negative_Grüneisen_parameter_cancel_by_PBEsol_in_%": 0}, "notes_on_the_results": {"notes": ["Thermal expansion, quasi-harmonic to first order, in the DFT code with PBEsol, after relaxing the crystal again in that method, to 27.48 Å³ per atom. The phonons are frozen waves at 5 special wavevectors, in supercells of up to 12 atoms, with the crystal pulled and pushed by up to 0.8%. The wavevectors were chosen by the learned potentials PET-OMAD and PET-MAD, which give 25.5 and 23.6 × 10⁻⁶/K for the mean coefficient, on structures that the potentials relaxed and DFT didn't. In our tests such a set typically missed a denser one's mean coefficient by 1%, and one time in ten by 4%.", "At 300 K the mean linear coefficient is 24.3 × 10⁻⁶/K. The mean coefficient is 18.5 at 100 K, 23.2 at 200 K, 24.7 at 400 K, 24.9 at 500 K and 25.0 at 700 K. By 1000 K its mean length has changed by over 1.7%, beyond which this first-order theory isn't trusted. At face value, and if the crystal stays solid, it gives 25.1 at 1000 K, 25.2 at 1300 K and an average of 24.9 from 300 to 1000 K, which isn't counted as a result. The modes and the stiffness are kept as at 0 K, so a real crystal's coefficient usually rises further when hot.", "At 300 K the coefficient is the mean Grüneisen parameter, 1.87, times the heat capacity, 1.44 J/(K cm³), over three times the bulk modulus, 37.1 GPa by Reuss's bound, all at the volume that zero-point motion gives at 0 K. The first two multiply to the thermal pressure coefficient, by which the pressure rises at fixed volume: 2.70 MPa/K. The full quasi-harmonic approximation, which lets the crystal soften as it swells, gives 28.3 × 10⁻⁶/K, which differs by over 15%, and so isn't counted as a result. In our test on alkali halides it was, in PBEsol, 30 to 60% above measurement, and in r²SCAN 10 to 25%, while the first-order value was within 10% in both. Here the full approximation takes each frequency as a straight line in the strain. In our test on seven cubic crystals, a fifth to a third of its rise over the first-order value came from that simplification.", "The lowest third of the modes, at 80 cm⁻¹ on average and with 58% of their kinetic energy on Sr, have a Grüneisen parameter of 1.73, and add 7.6 × 10⁻⁶/K to the mean coefficient. For the middle third (133 cm⁻¹, 66% on Cl) those are 2.17 and 9.4, and for the highest (185 cm⁻¹, 91% on Cl) 1.72 and 7.2. In our test, a finer set of wavevectors typically moved such a parameter by under 0.1, but by up to 0.4, and a frequency by up to 6%. No mode at these wavevectors has a negative Grüneisen parameter.", "Zero-point motion changes the static crystal's volume by +0.72%, and warming to 300 K by a further +1.64%, which makes 28.13 Å³ per atom. That takes the bulk modulus from the static crystal's 38.1 GPa to 34.7. The heat capacity at 300 K is 24.0 J/(K·mol of atoms) at constant volume, and 25.0 at constant pressure.", "The calculated modes' frequencies follow, in cm⁻¹ at the volume of 0 K, with each one's Grüneisen parameter under an even pressure in brackets. At q = (1/4, 1/4, 1/4), which stands for 12.5% of the zone: 2 × 48 (0.77), 80 (1.98), 2 × 142 (2.63), 170 (1.64), 2 × 172 (1.85), 207 (1.25). At q = (1/2, 0, 0), which stands for 12.5% of the zone: 2 × 44 (1.57), 104 (1.35), 2 × 126 (2.68), 143 (2.04), 2 × 182 (1.88), 218 (1.25). At q = (3/4, 1/4, 1/4), which stands for 37.5% of the zone: 70 (1.28), 86 (1.15), 106 (2.78), 124 (2.51), 125 (2.82), 133 (1.15), 178 (2.03), 180 (1.84), 200 (1.41). At q = (1/2, 1/2, 0), which stands for 25.0% of the zone: 68 (1.91), 69 (1.10), 112 (1.73), 121 (2.31), 148 (2.02), 148 (2.28), 162 (2.34), 179 (1.41), 198 (1.54). At W, which stands for 12.5% of the zone: 81 (1.62), 87 (3.49), 93 (3.27), 2 × 115 (1.07), 2 × 154 (2.29), 192 (1.84), 200 (1.43). Here q is in the reciprocal axes of the conventional cell.", "In DFT the crystal is stable at the wavevectors that were calculated, near the volume that zero-point motion gives it, and hasn't been tested elsewhere. It is stable throughout the zone in the learned potentials PET-OMAD, PET-MAD and PET-OMat, on structures that the potentials relaxed and DFT didn't. Left out are defects, melting and other changes of phase, and any anharmonicity beyond the modes' shift with strain."], "on_the_method": {"caveats": ["The wavevectors were chosen by the learned potentials PET-OMAD and PET-MAD, which give 25.5 and 23.6 × 10⁻⁶/K for the mean coefficient, on structures that the potentials relaxed and DFT didn't. In our tests such a set typically missed a denser one's mean coefficient by 1%, and one time in ten by 4%.", "The full quasi-harmonic approximation, which lets the crystal soften as it swells and here, as a simplification, takes each frequency as a straight line in the strain, gives 28.3 × 10⁻⁶/K, which differs by over 15%, and so isn't counted as a result. In our test on alkali halides it was, in PBEsol, 30 to 60% above measurement, and in r²SCAN 10 to 25%, while the first-order value was within 10% in both.", "For the middle third (133 cm⁻¹, 66% on Cl) those are 2.17 and 9.4, and for the highest (185 cm⁻¹, 91% on Cl) 1.72 and 7.2. In our test, a finer set of wavevectors typically moved such a parameter by under 0.1, but by up to 0.4, and a frequency by up to 6%."]}}, "run_times": {"this_calculation": ["PBEsol single point, 26 runs: from 1 s (3 atoms, 5×5×5 k-mesh) to 24 s (12 atoms, 40 k-points) on 4 vCPUs, summing to 2.9 min.", "PBEsol relaxation (3 atoms, 5×5×5 k-mesh, 3 steps): 1 s on 4 vCPUs (Intel Xeon).", "The learned potential PET-OMAD, relaxation, and quasi-harmonic phonons in supercells (3-atom unit cell): 33 s on 4 vCPUs (AMD EPYC).", "The learned potential PET-MAD, relaxation, and quasi-harmonic phonons in supercells (3-atom unit cell): 37 s on 4 vCPUs (AMD EPYC).", "The learned potential PET-OMat, relaxation, and quasi-harmonic phonons in supercells (3-atom unit cell): 34 s on 4 vCPUs (AMD EPYC).", "Together these used 19 vCPU-minutes."]}}